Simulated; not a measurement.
{"material": "amorphous SiO₂/largely crystalline HfO₂ with an oxide layer of 75% P and 25% Ge", "family": "dipole layers between amorphous silica and largely crystalline hafnia", "design": {"dopant": "P", "codopant": "Ge", "share": 25}, "added_cations_1e14_per_cm2": {"Ge": 1.81, "P": 5.44}, "method": "Learned potentials made this structure. NEP89 quenched the two films, and PET-MAD relaxed them, and then, with every mass set to 25 u, melted the middle of the stack at 5000 K, held it at 3200 K for 4.5 ps, cooled it to 1400 K in 9 ps and then to 100 K, and relaxed it. r²SCAN at 500 eV (PAW, Γ point, dipole correction) then relaxed it for up to 12 steps, towards 0.12 eV/Å. Atoms tagged 0 stayed where the potentials put them, and those tagged 2 moved as one body. The undoped stacks' and crystalline oxides' values were calculated beforehand in the DFT code, with the same PAW files. A threshold shift is the vacuum step of a blank, which is the same stack with a layer of HfO₂, less this stack's. In trials with P alone, no chain of bonds joined the silica to the hafnia in 3 of 16 cells. The shift of such a cell is that of two separate faces with the oxide between them, and not of a bonded gate stack.", "check_against_measurements": "This method missed its check: for six elements, differences between mean shifts were 0.32 V off, where 0.25 was allowed and predicting no change gives 0.44. That supports a large change's direction, and not its size. The other quantities are unchecked. No measured shift was compared for Ge. No measured shift was compared for P.", "limits": "There is no silicon channel, gate metal or fixed charge, and the layer was put at the interface by hand. The potentials have no explicit long-range electrostatics. PET-MAD's energies favour large dipoles more than r²SCAN's do, so it probably exaggerates differences between layers. The slab's free faces can set its gap. The melt's height is fixed by an assumed volume for each oxide, which the added thickness mostly repeats.", "note": "This is one small glass. Its step scatters from glass to glass by 0.6 to 1.2 V, depending on the layer, so only the mean of many is a prediction. A state's shares are as the DFT code divides it among the atoms, and another division would give other shares.", "zero_of_the_shifts": "The blank only adds HfO₂ to HfO₂, which should shift nothing, yet its vacuum step lies 0.26 ± 0.05 V from that of the stack with no layer, for an unknown cause. So the zero of these shifts is unsure by about that much, and those from the blank were mostly more negative than the measured ones. This layer's mean shift is negative from the blank and positive from the stack with no layer, so the calculation doesn't show which way it moves a threshold.", "threshold_shift_of_all_cells_V": {"mean": -0.185, "standard_error": 0.107, "cells": 119, "mean_from_the_stack_with_no_layer": 0.08}, "r2SCAN": {"vacuum_step_hafnia_less_silica_eV": 0.694, "slab_gap_eV": 2.757, "highest_filled_state_shares": {"O": 0.95, "Si": 0.0, "Hf": 0.05, "P": 0.0, "Ge": 0.0}, "lowest_empty_state_shares": {"O": 0.59, "Si": 0.26, "Hf": 0.03, "P": 0.01, "Ge": 0.12}, "threshold_shift_V": -2.6, "largest_force_left_eV_per_angstrom": 0.078, "dopants": {"Ge": {"effective_coordination_number": 3.93, "oxygen_bond_angstrom": 1.751, "share_of_its_oxygens_on_Si": 0.5, "share_of_its_oxygens_on_Hf": 0.25}, "P": {"effective_coordination_number": 3.94, "oxygen_bond_angstrom": 1.537, "share_of_its_oxygens_on_Si": 0.21, "share_of_its_oxygens_on_Hf": 0.67}}, "Si_O_Si_bridges": 43, "oxygens_on_one_Si": 10, "O_O_bonds": 0}, "structure_from_the_learned_potentials": {"cell_angstrom": [10.5, 10.5, 30.0], "elements": "O O O O O Si O Si O O O O Si O Si O Si O Si O O O O Si O Si Si Si O Si O O O Si O Si Si O Si Si O O Si O O Si O Si O O O O O O O Si Si O O O O Si O O O O O O Si O O Si O Hf O O O O Hf Hf O O Hf O O Hf O O Hf O Hf O O O O O Hf O Hf O O O O O O O Hf O O O Hf Hf Hf O O Hf O Hf Hf O O O Hf Hf Hf O O O O O O Hf Hf Hf O O Hf O O O O O O Hf P O O O O O O O Ge O P Ge O O O O O P O O P O O O O P P", "tags": "000101110101011001100000000101101110000000101101110011000101111110111101122221211211221121212222121122221221211221121212221111222112111211111212111111111111111111111111111", "positions_angstrom": [[1.98, 3.914, 7.874], [7.871, 2.614, 7.991], [5.545, 5.747, 6.496], [3.876, 7.658, 9.308], [4.013, 0.08, 5.915], [2.231, 2.27, 11.141], [3.017, 5.285, 9.79], [0.068, 6.482, 10.741], [9.98, 6.447, 5.114], [6.629, 6.694, 10.648], [4.756, 4.007, 8.263], [7.567, 1.853, 13.137], [0.583, 4.335, 8.603], [5.44, 9.384, 10.864], [2.546, 0.171, 13.294], [0.914, 9.46, 8.853], [7.845, 2.907, 6.376], [0.077, 6.007, 12.325], [1.967, 0.062, 9.398], [8.814, 4.104, 5.855], [8.344, 1.584, 5.541], [6.611, 7.559, 8.173], [1.002, 4.284, 5.46], [5.262, 9.753, 6.532], [1.362, 9.98, 6.339], [8.335, 0.04, 6.063], [10.143, 5.045, 5.954], [8.702, 2.468, 12.181], [5.351, 8.254, 5.908], [5.503, 5.962, 11.549], [2.616, 0.656, 14.791], [2.798, 0.661, 8.167], [9.292, 3.767, 12.896], [5.005, 9.567, 12.422], [1.35, 3.519, 11.596], [9.176, 7.733, 5.752], [5.084, 4.227, 6.694], [10.095, 8.07, 7.049], [2.203, 3.553, 6.286], [0.196, 9.522, 7.404], [6.27, 3.27, 6.126], [4.989, 9.603, 8.118], [6.462, 1.227, 14.118], [9.394, 0.018, 7.318], [8.307, 2.757, 10.642], [4.137, 4.114, 9.737], [2.123, 1.965, 5.98], [3.022, 6.788, 10.368], [9.118, 9.827, 13.469], [9.154, 7.1, 10.077], [6.756, 10.362, 6.403], [8.835, 9.25, 5.134], [3.451, 9.436, 12.819], [5.472, 0.468, 13.099], [10.26, 2.956, 8.776], [2.582, 0.539, 6.568], [6.294, 7.138, 6.625], [3.156, 9.885, 10.219], [7.734, 7.048, 5.944], [4.05, 6.718, 11.661], [8.025, 4.963, 9.111], [7.673, 6.57, 9.41], [5.728, 8.38, 13.232], [1.493, 7.309, 10.597], [1.322, 1.222, 10.294], [10.331, 5.324, 7.556], [5.261, 4.508, 10.879], [0.353, 5.115, 9.962], [8.644, 3.376, 9.168], [5.89, 2.515, 14.951], [3.7, 4.014, 5.877], [4.454, 9.155, 9.558], [1.719, 5.054, 21.014], [1.757, 7.317, 23.359], [5.254, 0.634, 24.886], [0.006, 0.948, 23.06], [5.253, 3.441, 24.824], [0.032, 2.442, 19.173], [8.757, 2.067, 23.354], [7.39, 3.883, 20.71], [0.188, 4.998, 18.698], [1.754, 0.634, 24.881], [3.118, 3.804, 20.783], [7.014, 10.457, 15.158], [5.258, 8.694, 24.832], [5.257, 7.318, 23.363], [9.224, 8.594, 16.041], [1.723, 10.087, 21.002], [3.507, 9.983, 24.458], [8.988, 7.461, 21.236], [0.008, 9.985, 24.456], [2.834, 9.662, 18.887], [3.506, 0.949, 23.066], [8.757, 5.882, 24.884], [5.252, 5.881, 24.886], [7.01, 8.726, 22.881], [1.797, 2.346, 15.544], [0.006, 6.201, 23.064], [0.034, 5.988, 20.514], [8.465, 9.866, 20.504], [1.755, 5.881, 24.879], [3.506, 6.201, 23.064], [1.753, 3.441, 24.819], [7.006, 6.202, 23.071], [1.567, 9.139, 16.822], [3.5, 3.471, 22.869], [0.004, 4.73, 24.448], [4.975, 4.445, 20.093], [0.006, 8.721, 22.878], [5.465, 2.11, 21.244], [10.165, 9.204, 17.668], [3.502, 4.731, 24.45], [5.255, 2.067, 23.357], [1.528, 7.577, 21.155], [3.862, 7.008, 19.186], [7.008, 9.984, 24.462], [7.707, 3.009, 19.002], [1.755, 2.066, 23.35], [7.085, 8.158, 20.535], [1.759, 8.692, 24.827], [8.755, 3.443, 24.822], [0.001, 3.472, 22.865], [10.403, 9.125, 20.831], [6.308, 10.273, 17.554], [1.838, 1.05, 19.636], [6.935, 6.221, 19.641], [7.004, 3.475, 22.871], [7.006, 0.952, 23.072], [8.758, 8.693, 24.836], [2.213, 0.94, 17.374], [5.464, 1.642, 17.137], [7.004, 4.732, 24.455], [5.285, 5.768, 18.707], [3.41, 8.459, 20.619], [5.247, 7.65, 21.273], [8.761, 0.635, 24.883], [8.628, 1.291, 19.471], [1.957, 2.221, 21.232], [3.899, 1.59, 19.483], [2.211, 3.449, 18.861], [10.311, 7.876, 19.094], [3.515, 8.725, 22.876], [0.028, 0.042, 19.148], [8.757, 7.32, 23.364], [5.085, 1.007, 20.254], [1.293, 3.824, 14.27], [6.078, 5.934, 13.102], [7.697, 7.531, 14.204], [4.181, 9.752, 16.803], [3.47, 2.734, 10.213], [6.345, 0.778, 19.36], [4.743, 10.148, 20.832], [8.216, 9.113, 14.797], [0.654, 3.292, 16.923], [6.164, 7.158, 14.094], [0.452, 4.344, 12.855], [9.022, 4.853, 20.95], [2.827, 1.492, 12.41], [8.32, 0.017, 17.698], [5.504, 4.201, 17.023], [6.401, 8.692, 18.692], [5.122, 2.889, 16.35], [1.002, 10.118, 12.979], [10.459, 1.18, 14.69], [2.785, 9.961, 17.35], [9.861, 1.281, 12.209], [5.509, 6.987, 15.388], [8.487, 2.152, 21.244], [3.644, 3.001, 15.93], [10.248, 0.396, 13.427], [0.731, 3.609, 18.419]]}, "structure_after_r2SCAN": {"cell_angstrom": [10.5, 10.5, 30.0], "elements": "O O O O O Si O Si O O O O Si O Si O Si O Si O O O O Si O Si Si Si O Si O O O Si O Si Si O Si Si O O Si O O Si O Si O O O O O O O Si Si O O O O Si O O O O O O Si O O Si O Hf O O O O Hf Hf O O Hf O O Hf O O Hf O Hf O O O O O Hf O Hf O O O O O O O Hf O O O Hf Hf Hf O O Hf O Hf Hf O O O Hf Hf Hf O O O O O O Hf Hf Hf O O Hf O O O O O O Hf P O O O O O O O Ge O P Ge O O O O O P O O P O O O O P P", "tags": "000101110101011001100000000101101110000000101101110011000101111110111101122221211211221121212222121122221221211221121212221111222112111211111212111111111111111111111111111", "positions_angstrom": [[1.98, 3.914, 7.874], [7.871, 2.614, 7.991], [5.545, 5.747, 6.496], [3.828, 7.639, 9.258], [4.013, 0.08, 5.915], [2.22, 2.266, 11.146], [2.998, 5.264, 9.771], [0.059, 6.46, 10.765], [9.98, 6.447, 5.114], [6.612, 6.648, 10.632], [4.756, 4.007, 8.263], [7.492, 1.854, 13.056], [0.583, 4.335, 8.603], [5.426, 9.228, 10.874], [2.492, 0.121, 13.21], [0.914, 9.46, 8.853], [7.845, 2.907, 6.376], [0.103, 5.976, 12.335], [1.974, 0.057, 9.401], [8.814, 4.104, 5.855], [8.344, 1.584, 5.541], [6.611, 7.559, 8.173], [1.002, 4.284, 5.46], [5.262, 9.753, 6.532], [1.362, 9.98, 6.339], [8.335, 0.04, 6.063], [10.143, 5.045, 5.954], [8.642, 2.499, 12.154], [5.351, 8.254, 5.908], [5.483, 5.925, 11.536], [2.52, 0.496, 14.729], [2.798, 0.661, 8.167], [9.257, 3.778, 12.88], [4.944, 9.452, 12.423], [1.337, 3.513, 11.594], [9.176, 7.733, 5.752], [5.084, 4.227, 6.694], [10.095, 8.07, 7.049], [2.203, 3.553, 6.286], [0.196, 9.522, 7.404], [6.27, 3.27, 6.126], [4.989, 9.603, 8.118], [6.428, 1.146, 14.038], [9.394, 0.018, 7.318], [8.25, 2.826, 10.621], [4.121, 4.094, 9.734], [2.123, 1.965, 5.98], [3.001, 6.767, 10.344], [9.09, 9.827, 13.264], [9.144, 7.086, 10.097], [6.756, 10.362, 6.403], [8.835, 9.25, 5.134], [3.366, 9.386, 12.704], [5.452, 0.37, 13.008], [10.26, 2.956, 8.776], [2.582, 0.539, 6.568], [6.294, 7.138, 6.625], [3.177, 9.88, 10.191], [7.734, 7.048, 5.944], [4.039, 6.693, 11.618], [8.022, 4.98, 9.049], [7.674, 6.565, 9.417], [5.444, 8.256, 13.379], [1.478, 7.29, 10.582], [1.324, 1.214, 10.287], [10.331, 5.324, 7.556], [5.242, 4.471, 10.871], [0.328, 5.104, 9.958], [8.638, 3.399, 9.158], [5.809, 2.392, 14.891], [3.7, 4.014, 5.877], [4.455, 9.108, 9.549], [1.54, 4.718, 20.972], [1.573, 6.976, 23.276], [5.07, 0.293, 24.803], [-0.178, 0.606, 22.977], [5.07, 3.1, 24.741], [-0.132, 2.123, 19.094], [8.574, 1.726, 23.271], [7.192, 3.534, 20.64], [-0.016, 4.679, 18.668], [1.57, 0.293, 24.798], [2.949, 3.492, 20.727], [7.029, 10.379, 14.991], [5.074, 8.353, 24.749], [5.074, 6.977, 23.28], [9.208, 8.431, 15.805], [1.535, 9.767, 20.91], [3.324, 9.641, 24.375], [8.817, 7.134, 21.156], [-0.176, 9.643, 24.373], [2.664, 9.367, 18.789], [3.322, 0.607, 22.983], [8.573, 5.54, 24.801], [5.068, 5.539, 24.803], [6.827, 8.385, 22.798], [1.704, 2.17, 15.531], [-0.178, 5.859, 22.981], [-0.164, 5.64, 20.496], [8.293, 9.53, 20.407], [1.571, 5.539, 24.796], [3.322, 5.86, 22.981], [1.569, 3.1, 24.736], [6.822, 5.861, 22.988], [1.399, 8.888, 16.721], [3.316, 3.129, 22.786], [-0.18, 4.389, 24.365], [4.82, 4.145, 20.035], [-0.178, 8.38, 22.795], [5.295, 1.79, 21.152], [9.986, 8.888, 17.592], [3.319, 4.39, 24.367], [5.071, 1.725, 23.274], [1.341, 7.251, 21.061], [3.669, 6.701, 19.103], [6.824, 9.643, 24.379], [7.539, 2.678, 18.92], [1.571, 1.725, 23.267], [6.906, 7.84, 20.493], [1.576, 8.351, 24.744], [8.571, 3.101, 24.74], [-0.182, 3.131, 22.782], [10.229, 8.792, 20.753], [6.112, 9.932, 17.505], [1.661, 0.735, 19.557], [6.777, 5.932, 19.583], [6.821, 3.134, 22.788], [6.823, 0.61, 22.989], [8.574, 8.352, 24.753], [2.066, 0.682, 17.286], [5.346, 1.372, 17.016], [6.821, 4.39, 24.372], [5.13, 5.49, 18.666], [3.227, 8.136, 20.538], [5.057, 7.321, 21.192], [8.577, 0.294, 24.8], [8.461, 0.974, 19.385], [1.792, 1.898, 21.143], [3.721, 1.28, 19.389], [2.042, 3.166, 18.791], [10.124, 7.557, 18.992], [3.331, 8.383, 22.793], [-0.15, -0.278, 19.045], [8.574, 6.979, 23.281], [4.898, 0.693, 20.166], [1.258, 3.728, 14.275], [6.046, 5.872, 13.08], [7.711, 7.616, 13.745], [4.007, 9.481, 16.707], [3.449, 2.718, 10.195], [6.149, 0.466, 19.26], [4.56, 9.837, 20.745], [8.232, 9.08, 14.608], [0.476, 3.025, 16.867], [6.255, 7.107, 14.038], [0.435, 4.305, 12.886], [8.808, 4.517, 20.9], [2.83, 1.484, 12.404], [8.123, -0.354, 17.601], [5.408, 3.959, 16.998], [6.174, 8.382, 18.646], [5.028, 2.661, 16.304], [0.957, 10.142, 12.775], [10.4, 1.122, 14.56], [2.612, 9.692, 17.263], [9.815, 1.335, 12.096], [5.948, 6.903, 15.453], [8.296, 1.798, 21.153], [3.552, 2.808, 15.885], [10.205, 0.392, 13.265], [0.559, 3.312, 18.372]]}, "run_times": ["melt and quench of 2 cells with the learned potential PET-MAD, 64 runs (171 atoms): 2,592 to 8,457 s each on 4 vCPUs (AMD EPYC, Intel Xeon).", "r²SCAN relaxation, 127 runs (171 atoms): 116 to 1,870 s each on 16 vCPUs (AMD EPYC, Intel Xeon).", "HSE06 single point, 4 runs (171 atoms): 499 to 594 s each on 16 vCPUs (AMD EPYC)."]}